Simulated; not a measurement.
{"formula": "ZnGaAl2", "space_group": "P4/mmm", "property": "Bader charges", "method": {"name": "r²SCAN, with Bader's analysis of the density", "program": "our DFT code", "known_error": "In our tests on over 100 crystals, our DFT code's and VASP's mean charges of an element differed by 0.01 e in the median, and by about 0.3 e at most, in perchlorates, where our DFT code's match a calculation with all the electrons."}, "notes": ["A Bader charge is not an oxidation state: in a salt it's usually smaller, and in an alloy it also counts how the atoms share the space.", "Our own script averages the atoms' charges, and gives any maximum of the density on a bond between two like atoms of a non-metal or metalloid to those atoms.", "Electrons between the atoms, as in an electride, count as an atom's unless the density has a maximum there."], "structure": {"cell": {"a": 4.017, "c": 3.924}, "sites": [["Zn", "1a", 0, 0, 0], ["Ga", "1c", 0.5, 0.5, 0], ["Al", "2e", 0, 0.5, 0.5]], "relaxed_in": "r²SCAN", "starting_structure": "a calculated one from the Alexandria database"}, "values": {"mean_charges_e": {"Zn": -0.37, "Ga": -0.73, "Al": 0.55}, "mean_basin_volumes_Å3": {"Zn": 16.4, "Ga": 19.4, "Al": 13.8}}, "ground_state": {"method": "r²SCAN", "program": "our DFT code", "energy_above_hull_meV_per_atom": 76, "magnetic_order": "none"}, "run_times": {"this_property": ["Our DFT code, r²SCAN single point with Bader charges (4 atoms, 3,380 k-points): 19 s on 4 vCPUs (Intel Xeon)."]}}